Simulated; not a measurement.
{"formula": "SrAg2Se2", "space_group": "P-3m1", "property": "lattice thermal conductivity", "of": {"temperature_K": 600}, "method": {"name": "the phonons' Boltzmann equation with three-phonon, four-phonon and isotope scattering, and wave-like tunnelling between branches, on forces from r²SCAN+rVV10", "program": "The DFT code, phono3py 4.13 and FourPhonon 1.3, with our own scripts for the force constants", "known_error": "In our tests near 300 K, some in PBEsol, crystals that were too anharmonic for this method or had imaginary modes came out at 0.3 to 4 times the measured value."}, "notes": ["The crystal is taken as perfectly ordered, and any mixing of its elements on one kind of site, as in a solid solution, would usually lower the conductivity, and greatly if their masses differ widely.", "Wavevectors q are in the reciprocal axes of the conventional cell.", "The remaining notes are on the crystal's structure and ground state.", "r²SCAN+rVV10 puts Cu's and Ag's filled d levels too high, so such a compound's gap is typically 0.6 to 1.1 eV too narrow, and can close."], "caution": "Some of these results are doubtful; see the notes after them.", "structure": {"cell": {"a": 4.41, "c": 7.231}, "sites": [["Ag", "2d", "1/3", "2/3", 0.3822], ["Sr", "1a", 0, 0, 0], ["Se", "2d", "1/3", "2/3", 0.76]], "relaxed_in": "r²SCAN+rVV10", "starting_structure": "a calculated one, made by putting other elements into a structure from the Materials Project or the Crystallography Open Database and relaxing it with the learned potential PET-OMat"}, "values": {"conductivity_W_per_m_K": null}, "ground_state": {"method": "r²SCAN+rVV10", "program": "dft", "energy_above_hull_meV_per_atom": 12, "magnetic_order": "none"}, "notes_on_the_results": {"notes": ["The conductivity isn't settled, since in displacements as large as thermal motion's at 600 K the cubic forces are 38.6% of the harmonic ones, and we trust force constants of the lattice at rest only up to 30%. The fitted force constants give no imaginary phonon.", "Its phonons' widths are on average 30.3% of their frequencies, counting none as over 100%, where we trust this perturbation theory only up to 8%. Without four-phonon scattering, whose calculated rates are unsure once they are so high, the mean width would be 13.4%. The solution itself came to 0.34 W/(m K), as a mean over directions. That and the figures below may be far off, and count as no values. In our tests, crystals that were too anharmonic mostly came out at 0.4 to 0.9 times their measured conductivities, but CuI at 4 times. The force constants were fitted to the forces in 114 randomly displaced supercells, with Born charges found by perturbation theory with r²SCAN.", "By direction, the solution came to 0.36 W/(m K) in the plane of a and b, and 0.30 along c.", "The heat capacity is 1.69 MJ/(m³ K). In displacements as large as classical thermal motion's, the cubic forces are 39% of the harmonic ones. The strongest bonds set that figure, which says little of a loosely held atom. Over all the modes, most of which carry little heat, the phonons' widths are on average 30.3% of their frequencies, and would be 13.4% without four-phonon scattering. Four-phonon collisions make 46% of the scattering of those that carry the heat.", "Half of the heat is carried by phonons below 36 cm⁻¹, and nine tenths below 149, in a spectrum that reaches 197. Half is carried by free paths of over 1.0 nm, in modes that hold 1.9% of the heat capacity. Half is carried by phonons that are faster than 1.6 km/s, and half by those that live longer than 0.70 ps. These medians follow whichever modes still carry the heat, so more scattering can raise them.", "By frequency, in steps of 20 cm⁻¹ from zero, the shares of the heat are 29, 27, 10, 1, 6, 7, 7, 7 and 5%, with 1% above 180. By branch, counted from the lowest at each wavevector, the first 6 carry 16, 22, 24, 1, 2 and 1%, and the other 9 together 33%.", "These are the 8 modes with the largest shares of the heat on this mesh of 2,601 wavevectors, each with its number of equivalent wavevectors, its frequency, speed and lifetime, and their joint share: branch 3 at q = (1/17, 0, 0), ×6, 19 cm⁻¹, 3.6 km/s, 8.4 ps, 9.9%; branch 2 at q = (1/17, 0, 0), ×6, 10 cm⁻¹, 1.9 km/s, 13 ps, 4.1%; branch 3 at q = (0, 0, 1/9), ×2, 18 cm⁻¹, 3.5 km/s, 7.2 ps, 3.1%; branch 3 at q = (0, 1/17, 1/9), ×6, 24 cm⁻¹, 3.2 km/s, 2.5 ps, 2.1%; branch 2 at q = (1/17, 0, 1/9), ×6, 14 cm⁻¹, 1.9 km/s, 7.2 ps, 2.0%; branch 3 at q = (1/17, 1/17, 0), ×6, 31 cm⁻¹, 3.1 km/s, 2.3 ps, 1.6%; branch 1 at q = (0, 1/17, 1/9), ×6, 14 cm⁻¹, 1.8 km/s, 5.8 ps, 1.6%; branch 3 at q = (1/17, 0, 1/9), ×6, 25 cm⁻¹, 3.3 km/s, 1.5 ps, 1.3%. The modes nearest Γ also stand for the longer waves that the mesh misses, so their shares, and those of the lowest frequencies, depend on the mesh. The four-phonon rates are sampled at random, so the lifetime and share of a mode that is scattered mostly that way can be far off.", "It would be 58% higher without four-phonon scattering, the same with one isotope of each element, and the same by relaxation times, which treat every collision as resisting the flow. Tunnelling between modes gives 56% of it, or 0.19 W/(m K), which is left out of the shares of the heat above. Our own correction for the longest sound waves, which phono3py's mesh samples poorly, gives 5% of the conductivity. In grains of 100 nm, whose walls scatter every phonon, it is 0.33 W/(m K), or 97% as much. That includes 0.19 W/(m K) of tunnelling, which was calculated again with the walls' scattering added to the modes' widths. Of the heat in those grains, tunnelling aside, half is carried below 38 cm⁻¹ and nine tenths below 151, and the lowest three branches carry 60%. With tunnelling, the conductivity within such a grain is 0.35 W/(m K) along a, 0.35 along b and 0.30 along c. Tunnelling isn't calculated again for the mean values without four-phonon scattering and with one isotope of each element, but is held at 0.19 W/(m K).", "By the fitted force constants, the lowest optical mode at Γ is 53 cm⁻¹, moving the atoms mostly perpendicular to c, with 81% of its kinetic energy on Ag and 19% on Se; and the lowest mode of the waves that double the cell, at A, is 25 cm⁻¹, moving the atoms mostly perpendicular to c, with 44% of its kinetic energy on Ag, 35% on Se and 21% on Sr. Under 40 cm⁻¹ the fit can be off by tens of cm⁻¹, and can hide a weak instability. A mode can be low because its atoms are heavy, so these shares needn't show which atom is held most loosely.", "At 600 K its phonons are strongly damped. Heat then also shifts their frequencies, which is left out, and can change the value by a third or more.", "A separate calculation of its harmonic spectrum, by frozen waves, found no imaginary mode at its own wavevectors."]}, "run_times": {"this_property": ["Drawing of randomly displaced supercells: 1 s on 4 vCPUs (AMD EPYC).", "r²SCAN+rVV10 single point, 104 runs: from 11 s (20 atoms, 2×2×2 k-mesh) to 38 s (30 atoms, 2×2×2 k-mesh) on 4 vCPUs (AMD EPYC), summing to 39 min.", "r²SCAN+rVV10 single point, 14 runs: from 8 s (30 atoms, 12 k-points) to 28 s (30 atoms, 3×3×3 k-mesh) on 16 vCPUs (AMD EPYC), summing to 3.7 min.", "r²SCAN DFPT permittivity and Born charges with their ground state (5 atoms, 240 k-points, 648-point k-mesh for the density and further k-points of its own for the field's response): 31 s on 16 vCPUs (AMD EPYC).", "phono3py and FourPhonon, phonon Boltzmann transport with three-phonon scattering and randomly sampled four-phonon processes, after a fit of force constants to given forces (5 atoms, 2,601 three-phonon q-points): 2.6 min on 16 vCPUs (AMD EPYC).", "Together these used 4.4 vCPU-hours."]}}